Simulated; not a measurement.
{"formula": "TlNp2Br6", "space_group": "C2/m", "property": "magnetic ground state among collinear orders", "method": {"name": "r²SCAN+rVV10", "program": "dft", "known_error": "On compounds of Ce, Yb and the actinides in our tests, it told rightly whether a magnet has a net moment or is an antiferromagnet in 29 of 41, and gave moments to 30 of 43 that have no magnetic order."}, "notes": ["The moments are spins alone, and a site's is that within a sphere whose radius is about 0.4 of its atom's shortest bond.", "A partly filled 5f shell has several states in r²SCAN, and a calculation can end in one that is up to 0.1 eV per atom above the lowest, with another gap and another ranking of the magnetic orders. An order of the 5f electrons can distort a crystal far more here than it really does: in our tests it strained a cubic one by 3.5%.", "The moments on neptunium are the spins alone, without the orbital moment, which opposes the spin and is usually as large or larger. The real moments on neptunium, and their order, may be quite different, or they may vanish."], "caution": "Some of these results are doubtful; see the notes after them.", "structure": {"cell": {"a": 7.706, "b": 12.414, "c": 7.047, "beta": 92}, "sites": [["Tl", "2a", 0, 0, 0], ["Np", "4h", 0, 0.3452, 0.5], ["Br", "4i", 0.3492, 0, 0.756], ["Br", "8j", 0.1863, 0.1871, 0.2596]], "relaxed_in": "r²SCAN+rVV10", "starting_structure": "a calculated one from the Alexandria database"}, "values": {"magnetic_order": "ferromagnetic", "kind_of_order_is_decided_in_this_method": false, "net_moment_μB_per_formula_unit": 9.0, "magnetisation_T": 0.31, "site_moments_μB": {"Np": 3.99}, "list_of_orders_from_another_structure_or_filling": [{"order": "spins opposed in none of the Np–Np pairs at 3.84 Å, all at 4.52 Å and all at 7.05 Å", "energy_meV_per_magnetic_atom": -0.9}, {"order": "spins opposed in none of the Np–Np pairs at 3.84 Å, all at 4.52 Å and none at 7.05 Å", "energy_meV_per_magnetic_atom": -0.7}, {"order": "parallel spins", "energy_meV_per_magnetic_atom": 0}, {"order": "spins opposed in none of the Np–Np pairs at 3.84 Å, none at 4.52 Å and all at 7.05 Å", "energy_meV_per_magnetic_atom": 0.3}, {"order": "spins opposed in all of the Np–Np pairs at 3.84 Å, none at 4.52 Å and all at 7.05 Å", "energy_meV_per_magnetic_atom": 78}]}, "ground_state": {"method": "r²SCAN+rVV10", "program": "dft", "energy_above_hull_meV_per_atom": 175}, "notes_on_the_results": {"notes": ["Opposed spins lay about as low or lower in the rougher runs, and that order may not have been relaxed in the structure by which parallel spins then gained, so the kind of order isn't decided.", "By their coarse meshes of k-points, the list's energies can be several meV off.", "The runs in the list of orders had another structure, spin state or filling of the orbitals than the ground state, so their energies don't measure the coupling of its spins.", "The crystal's relaxation began in space group P-31m with 9 atoms in the primitive cell, and didn't keep that symmetry.", "This is the lowest state found from 18 collinear starts. The list's distances and energies, per Np, are from rougher runs with fewer k-points, on one structure close to the final one. With the two compared states relaxed and with the full k-points, the lowest of them no longer lies lower. One opposed order ends in a cell of another shape, which differs from this one by a strain of up to 9%, and lies 66 meV per Np above this state. That isn't a coupling of the spins. The list leaves out further states, from +147 up. In the list, the state at +78 is a metal.", "The starting structure's symmetry leaves electrons in a partly filled degenerate level, so strains that split it were tried too, and led to this state.", "Parallel spins gain 304 meV per Np on leaving the crystal's symmetry, under which the electrons share a degenerate level's orbitals equally. That comes from filling some of those orbitals rather than others, together with the distortion, and mostly from the filling if the atoms hardly move.", "Spin–orbit coupling, which the search of orders leaves out, splits an f shell's levels by itself, so the real crystal may gain nothing by distorting.", "r²SCAN puts the filled 5f levels of neptunium too high and the empty ones too low, so the real gap may be much wider than r²SCAN's, as it was by 1.5 to 2 eV in our tests of three dioxides. The ground state leaves out spin–orbit coupling, which may narrow or close its gap.", "Its bands and formation energy have no values with spin–orbit coupling, since the further runs for that didn't find the crystal's gap again, even without the coupling.", "The sizes of their spin moments in μB with the coupling, and in brackets without it, are: Np 3.85 (4.01), net 8.76 (9.00) per formula unit."]}}